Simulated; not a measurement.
{"formula": "K2TeCl6", "space_group": "P2_1/c", "property": "refractive index and optical absorption", "method": {"name": "r²SCAN+rVV10 by independent particles, moved to HSE06's gap, without excitons, local fields, phonons or spin–orbit coupling", "program": "dft", "known_error": "In our tests on 54 crystals with direct gaps over 1.2 eV, it missed the refractive index measured below the gap by 3% on average, while Abbe numbers were about a quarter too high, and absorption near the edge was often only half the measured."}, "notes": ["If p, d or f levels of Te form a band edge, spin–orbit coupling mixes them, which can shrink the spread between polarisations.", "The onsets share the error of HSE06's gap. In our tests on 150 semiconductors to which it gave 1 to 4 eV, HSE06 missed the measured gap by 0.3 eV on average, and was up to about 1 eV too narrow in ionic ones.", "Coordinates of k are in the reciprocal axes of the conventional cell.", "The remaining notes are on the crystal's structure and ground state.", "The gap of a halide in r²SCAN+rVV10 is typically 25 to 35% too narrow, by our tests.", "With spin–orbit coupling a gap in r²SCAN+rVV10 is usually too narrow, so it needn't be nearer the real one than the gap without."], "caution": "Some of these results are doubtful; see the notes after them.", "values": {"refractive_index_at_long_wavelengths": 1.98, "electronic_permittivity": 3.93, "refractive_index_at_589_nm": 2.08, "birefringence_at_long_wavelengths": 0.005, "birefringence_at_589_nm": 0.002, "abbe_number": 12, "onset_of_direct_absorption_at_1_per_μm_eV": 3.64, "onset_above_band_gap_eV": 0.21, "onset_of_direct_absorption_at_10_per_μm_eV": 3.76, "direct_absorption_at_589_nm_per_μm": 0, "efficiency_of_an_ideal_solar_cell_0.5_μm_thick_by_direct_absorption_percent": 0.7}, "structure": {"cell": {"a": 6.997, "b": 7.328, "c": 12.099, "beta": 124.46}, "sites": [["K", "4e", 0.2713, 0.0683, 0.7505], ["Te", "2a", 0, 0, 0], ["Cl", "4e", 0.1769, 0.0079, 0.2507], ["Cl", "4e", 0.229, 0.7095, 0.0335], ["Cl", "4e", 0.3353, 0.1957, 0.0387]], "relaxed_in": "r²SCAN+rVV10", "starting_structure": "a calculated one from the Materials Cloud three-dimensional crystals database, as copied in the data set Massive Atomic Diversity"}, "ground_state": {"method": "r²SCAN+rVV10", "program": "dft", "energy_above_hull_meV_per_atom": 0, "magnetic_order": "none"}, "notes_on_the_results": {"notes": ["Every transition is moved up by 0.54 eV, which makes the least direct gap 3.63 eV, as in HSE06. The band gap in HSE06 is 3.43 eV, and without phonons nothing is absorbed between the two.", "The transition across r²SCAN+rVV10's least direct gap, at the zone-boundary point k = (0.5, 0, 0), is allowed: its Kane energy 2|p|²/m is 1.14 eV, as a mean over polarisations. Another strong transition lies only 0.12 eV higher, and isn't counted.", "Some polarisation reaches 1 per μm at 3.63 eV, and at 3.73 eV all of them do, a spread of 0.10 eV. The first polarisation lies at 20° from a and the last at 53° from c, 89° apart.", "Up to 11 eV, the mean ε₂, smoothed, has peaks of 7.7 at 4.2 eV, 6.4 at 6.1 eV and 4.8 at 10.0 eV.", "Spin–orbit coupling, which is left out, narrows the least direct gap by 0.33 eV, and may move the onsets by as much."]}, "run_times": {"this_property": ["HSE06 single point with band energies (18 atoms, 24 k-points, bands at 5 k-points): 33 s on 32 vCPUs (AMD EPYC).", "r²SCAN+rVV10 single point with independent-particle optics (18 atoms, 36 k-points, 91 empty bands): 11 min on 4 vCPUs (AMD EPYC).", "r²SCAN+rVV10 single point with independent-particle optics (18 atoms, 36 k-points, 1 k-point for the optics, 39 empty bands): 13 s on 16 vCPUs (AMD EPYC).", "Together these used 67 vCPU-minutes."]}}